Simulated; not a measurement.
{"formula": "BiCuIrO5", "space_group": "Cc", "property": "magnetic ground state among collinear orders", "method": {"name": "r²SCAN", "program": "The DFT code, and the DFT code for spin–orbit coupling, in r²SCAN's locally collinear form", "known_error": "On oxides and halides that come out as metals without a U in our tests, it told rightly whether a magnet has a net moment or is an antiferromagnet in 25 of 44, and gave moments to 32 of 38 that have no magnetic order. Its competing phases and elements may have used one too. Put on one zero, their energies agreed within 0.13 meV per atom in nine of ten, but about one magnetic run in fifty ended in another state."}, "notes": ["The moments are spins alone, and a site's is that within a sphere whose radius is about 0.4 of its atom's shortest bond. That holds only a third to three quarters of a 4d or 5d ion's spin.", "A label such as O1 counts that element's sites, in the structure's order.", "The values with spin–orbit coupling rest on a further run, with no atom moved and the spins started along c. All the others leave it out.", "r²SCAN binds monovalent Cu in oxides too weakly against divalent Cu and the metal, by about 0.1 eV for each Cu atom in our test against measurement. So it makes Cu₂O unstable against CuO and Cu, though the real one is stable.", "Without a U, r²SCAN can turn an insulating oxide or halide with moments into a metal.", "The magnetic orders were compared without spin–orbit coupling, which is strong on Ir, and can change which is lowest.", "r²SCAN can give a metal moments that are too large, or that the real one lacks, and can choose the wrong order."], "caution": "Some of these results are doubtful; see the notes after them.", "structure": {"cell": {"a": 7.224, "b": 9.226, "c": 7.245, "beta": 119.46}, "sites": [["Bi", "4a", 0, 0.0715, 0], ["Cu", "4a", 0.0062, 0.4387, 0.9914], ["Ir", "4a", 0.2548, 0.2453, 0.7392], ["O", "4a", 0.0053, 0.1758, 0.4923], ["O", "4a", 0.0968, 0.2855, 0.876], ["O", "4a", 0.2422, 0.0368, 0.823], ["O", "4a", 0.2618, 0.4479, 0.6418], ["O", "4a", 0.445, 0.2053, 0.6372]], "relaxed_in": "r²SCAN", "starting_structure": "a calculated one from the Alexandria database"}, "values": {"magnetic_order": "antiferromagnetic", "kind_of_order_is_decided_in_this_method": false, "net_moment_μB_per_formula_unit": 0.0, "site_moments_μB": {"Cu": [0.49, -0.49], "Ir": [0.4, -0.4], "O1": [0.05, -0.05], "O4": [0.04, -0.04], "O3": [0.05, -0.05], "O2": [0.22, -0.22]}, "with_spin_orbit": {"sizes_of_spin_moments_μB": {"Cu": 0.49, "Ir": 0.31, "O": {"from": 0.03, "to": 0.19}}}, "without_it_on_the_same_k_points": {"sizes_of_spin_moments_μB": {"Cu": 0.51, "Ir": 0.43, "O": {"from": 0.0, "to": 0.22}}}, "list_of_orders": [{"order": "the ground state's order (spins opposed in half of the Cu–Ir pairs at 3.40 Å, half at 3.58 Å, all of the Ir–Ir pairs at 3.65 Å and none of the Cu–Cu pairs at 3.80 Å)", "energy_meV_per_magnetic_atom": -30}, {"order": "spins opposed in half of the Cu–Ir pairs at 3.40 Å, half at 3.58 Å, all of the Ir–Ir pairs at 3.65 Å and all of the Cu–Cu pairs at 3.80 Å", "energy_meV_per_magnetic_atom": -25}, {"order": "spins opposed in half of the Cu–Ir pairs at 3.40 Å, all at 3.58 Å, all of the Ir–Ir pairs at 3.65 Å and half of the Cu–Cu pairs at 3.80 Å (0.3 μB on Ir)", "energy_meV_per_magnetic_atom": -19.3}, {"order": "Cu opposed to Ir (spins opposed in all of the Cu–Ir pairs at 3.40 Å, all at 3.58 Å, none of the Ir–Ir pairs at 3.65 Å and none of the Cu–Cu pairs at 3.80 Å) (0.4 μB on Cu and 0.3 μB on Ir)", "energy_meV_per_magnetic_atom": -9.2}, {"order": "parallel spins (0.2 μB on Ir)", "energy_meV_per_magnetic_atom": 0}]}, "ground_state": {"method": "r²SCAN", "program": "The DFT code, and the DFT code for spin–orbit coupling, in r²SCAN's locally collinear form", "energy_above_hull_meV_per_atom": 98}, "notes_on_the_results": {"notes": ["A second start reached a lower form with another magnetic state, so the kind of order isn't decided.", "By their coarse meshes of k-points, the list's energies can be several meV off.", "The crystal's relaxation began in space group C2/c with 16 atoms in the primitive cell, and didn't keep that symmetry.", "Started from a learned potential's guess instead, DFT relaxes the crystal into another form, with space group P-1 and 12.16 Å³ per atom, which is 41 meV per atom lower, and which the energy above the hull doesn't count. That form is ferromagnetic, with moments of up to 0.55 μB within atomic spheres.", "Spins are opposed in all of the Cu–Ir pairs at 3.37 Å and in none at 3.43 Å. The spins form (100) layers 1.6 Å apart, two up and two down. The pairs that O bridges at over 140° are Cu–O–Ir at 3.55 Å (141°), all opposed; and Cu–O–Ir at 3.60 Å (143°), all parallel.", "This is the lowest state found from 17 collinear starts. The list's distances and energies, per Cu or Ir atom, are from rougher runs with fewer k-points, on one structure close to the final one. With the two compared states relaxed and with the full k-points, this state lies 21 meV per Cu or Ir atom below parallel spins. The list leaves out further states, from −15.2 up.", "Spin–orbit coupling takes the ground state's density of states at the Fermi level from 0.15 to 0.22 per eV per atom.", "The spins' common axis was held where it started, and another may be lower in energy.", "With spin–orbit coupling, Ir's spin density can point many ways within each atom, and r²SCAN has no unique form for that. The run with it takes the locally collinear form, which follows the spin's direction at each point. The gap and Ir's spin can depend strongly on that choice, and on the code. The projected form, which is the DFT code's default and takes only the spin along one axis, tends to give narrower gaps, and the multicollinear form wider ones. None is known to be the most accurate.", "The integral of the spin density's size, whatever its direction, is 1.49 μB per formula unit with the coupling and 1.75 without it."]}}